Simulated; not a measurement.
{"step": "Ir(MeCp)(cod)* + O* → Ir(cyclo[C(CH2)CHCHCHCH])(cod)* + OH*", "covered_by": "O*, 8 in the cell, or 5.0 a nm²", "abbreviations": {"MeCp": "methylcyclopentadienyl, C6H7", "cod": "1,5-cyclooctadiene, C8H12"}, "face": "Ir(111)", "about": "Part of a network of reactions for the thermal atomic layer deposition of Ir on itself. The slab was cut from the crystal at rev-vdW-DF2's lattice (a = 3.859 Å), and is 11.1 Å thick, with its lowest 67% of atoms held. In rev-vdW-DF2's tests of this slab with Cl, CO and an adatom, a finer k-mesh than the energies' moved an energy of adsorption by up to 0.02 eV (1.0%), a wider cell (where the site was the same) by 0.05 eV (2.3%), and more held layers by 0.06 eV (2.9%), where the percentages are of those energies' mean size.", "method": "Plane-wave PAW DFT in our DFT code. rev-vdW-DF2 made the structures and vibrations, from starts that learned potentials proposed, and r²SCAN+rVV10, optB88-vdW and RPBE are single points on those structures. optB88-vdW is close kin to rev-vdW-DF2, so their agreement shows little. RPBE has no dispersion, so it binds large fragments too weakly, to the slab and to each other. A star marks what is adsorbed. Energies are electronic, with no zero-point energy unless they say so. PET-MAD ran with D3 dispersion. The slab is Ir150, with its lowest 100 atoms held, in a cell of 1.61 nm² by 32.5 Å, with a dipole correction. Its k-mesh is 2×2 shifted for structures and 3×3 shifted for energies, which are extrapolated from a Gaussian smearing of 0.2 eV. Each energy had a search for lower electronic states. rev-vdW-DF2's also tested for a magnet, and the other methods have spin only where it found one. In a bond or a structure the slab's atoms are marked (s) and the layer's (l), and z is from the slab's highest atom under the layer alone. Atoms count as bonded within 1.22 times the sum of their covalent radii plus 0.1 Å, and hollows of different stacking aren't told apart. Wavenumbers are with the slab held still, so by the reduced mass the stretch of a bond to one of its atoms is too low, by up to about half where that atom is much the lighter. The layer is held still too, so the stretch of a heavy atom's bond to one of its light atoms can be several times too low. The layer's copies are spectators, and whatever the equation names is added to them. Every structure has that same count, which stay whole on the slab but are arranged anew, and its energy is taken against the layer alone, as its own search arranged it, which needn't be the lowest way. What is added can squeeze the spectators into the rest of a small cell, which can cost more than on a wide face at this coverage. Only a metal atom that is added, bare or in a complex, may bond to spectators, and not if one of its ligands is their like. Any other bond to one counts as another species, and so as another step. Whether such a layer would form, or last at a process's temperature, isn't tested here. Each reactant and product is at its lowest found, in a cell of its own with the whole layer. But Ir(MeCp)(cod)* was sought by landing the free molecule, so a lower form may lie behind a barrier. A path may pass through such a form, and the values still count from the given one.", "the_layer_alone_in_rev-vdW-DF2": {"copies_by_their_bonds": {"O to 3 Ir": 8}}, "search": "The learned potential PET-MAD began 18 scans and 40 guesses with the bonds half made, tried tops in 112 further arrangements of the spectators, and refined the lowest. DFT tried 3 of its lowest paths, and a lower one may exist. Moves between sites, of the spectators too, are taken to be faster than the step.", "known_errors": ["Against 15 barriers of small molecules on Ru, Rh, Ir and NiAl, derived from measurements (three are those of functionals that match molecular beams, one of them RPBE), the mean absolute error was 0.41 eV (46% of the mean size) in rev-vdW-DF2, 0.50 (55%) in r²SCAN+rVV10, 0.35 (39%) in optB88-vdW and 0.16 (18%) in RPBE. On average rev-vdW-DF2 put the 7 from the gas 0.56 eV (77%) too low, the 5 splittings on the surface 0.29 eV (31%) too low and the 3 recombinations 0.28 eV (22%) too high. In rev-vdW-DF2, 29 differences between them of over 0.2 eV (0.87 on average) were 58% off, and 86% had the right sign. So rev-vdW-DF2 missed our pass mark (0.2 eV and 25%, with differences under 50% off and 85% right in sign). RPBE met it. Trends between faces are barely tested. No measured case had a halogen, a precursor or a large ligand, or was on Mo or a silicide.", "In all 26 whole reactions that were checked against tabulated enthalpies (of metal halides, carbonyls and RuO₄), all four methods put the way from the gaseous precursor to the film too far uphill, by a mean 1.6 to 1.9 eV a molecule (47% to 57% of the mean size). Their spread doesn't show this error, and how it's shared among the steps is unknown.", "That check is of clean faces. Among spectators only two values were checked, water's binding among O on Ru and CO's barrier to burning among O on Rh (with 0.44 of a layer, against the measured 0.5), and the mean absolute error was 0.18 eV (20% of the mean size) in rev-vdW-DF2, 0.33 (37%) in r²SCAN+rVV10, 0.18 (21%) in optB88-vdW and 0.27 (30%) in RPBE. These are too few for a pass.", "A lower arrangement may exist. A fragment that is no step's reactant has seldom had such a start.", "Of 161 random states and tops on covered faces, a search twice as long from another seed found one lower by over 0.1 eV for 29 (18%), by 1.12 eV at most, and only a higher one for 25. It found one for 1 of the 2 that had none.", "In 14 random cases with no spin in the narrower cells, VASP's r²SCAN+rVV10 gave the saddles' heights over their two ends within 0.008 eV of this program's on average (1.0% of their mean size), and 0.04 eV at worst."], "outcome": "The top is a saddle that was converged on DFT's forces, with a negative curvature along its mode. DFT relaxations from its two sides gave the structures before and after it. Those could stop at 0.05 eV/Å, so either may be a shelf and no true minimum.", "top_above_the_reactants_eV": {"covered": {"rev-vdW-DF2": 1.44, "r²SCAN+rVV10": 1.56, "optB88-vdW": 1.46, "RPBE": 1.37, "range": "0.19 eV, 13% of their mean size (0.12 eV without RPBE)"}, "clean": {"rev-vdW-DF2": 1.14, "r²SCAN+rVV10": 1.12, "optB88-vdW": 1.22, "RPBE": 1.45}}, "rise_of_the_top_from_the_clean_face_eV": {"rev-vdW-DF2": 0.42, "r²SCAN+rVV10": 0.52, "optB88-vdW": 0.29, "RPBE": 0.06, "range": "0.46 eV, 143% of their mean size (0.23 eV without RPBE)", "signs": "agree"}, "rates": {"about": "By transition-state theory, at kT/h over the highest in free energy of the top and the two sides, with no tunnelling, diffusion or count of equivalent paths. Where two fragments meet, a constant is per site, and is to be multiplied by both coverages. The adsorbate's atoms vibrate harmonically on a rigid slab, with imaginary modes and those under 50 cm⁻¹ raised to that, which understates the entropy of what is loosely bound. They leave out the layer's own vibrations and the entropy of its arrangements. The products apart have no energy here, so no rise to them is counted.", "°C": [200, 300, 400], "forward": {"rev-vdW-DF2_zero_point_change_to_the_top_eV": -0.13, "rev-vdW-DF2_prefactor_over_the_top_at_300_°C_per_s": "4.4e+12", "log10_rate_constant_per_s": {"rev-vdW-DF2": [-1.3, 1.2, 2.9], "r²SCAN+rVV10": [-2.7, 0.0, 2.0], "optB88-vdW": [-1.5, 1.0, 2.8], "RPBE": [-0.6, 1.7, 3.4], "range": [2.1, 1.7, 1.4], "range_without_RPBE": [1.4, 1.2, 0.9]}}}, "in_rev-vdW-DF2": {"apart": {"Ir(MeCp)(cod)*": "C to 1 Ir", "O*": "O to 3 Ir"}, "along_the_path": {"before": {"eV_against_the_top_on_the_structures_mesh": -1.12, "parting_C2–H3_Å": 1.1, "forming_H3–O35_Å": 2.28, "bonded": "C to 1 Ir; O to 3 Ir"}, "top": {"eV_against_the_top_on_the_structures_mesh": 0.0, "parting_C2–H3_Å": 1.45, "forming_H3–O35_Å": 1.16, "bonded": "C to 1 Ir; O to 2 Ir"}, "after": {"eV_against_the_top_on_the_structures_mesh": -0.17, "parting_C2–H3_Å": 2.14, "forming_H3–O35_Å": 0.99, "bonded": "C to 1 Ir; O to 2 Ir"}}, "at_the_top": {"bonds_to_the_slab_Å": {"C7–Ir(s)": [2.3], "O35–Ir(s)": [2.06, 2.11]}, "own_bonds_Å": {"Ir1–C6": 2.36, "C2–C6": 1.42, "Ir1–C7": 2.44, "C6–C7": 1.5, "Ir1–C9": 2.16, "C7–C9": 1.49, "Ir1–C11": 2.24, "C9–C11": 1.42, "Ir1–C13": 2.26, "C6–C13": 1.44, "C11–C13": 1.43, "Ir1–C15": 2.14, "Ir1–C17": 2.14, "C15–C17": 1.43, "C17–C19": 1.52, "C19–C22": 1.54, "Ir1–C25": 2.13, "C22–C25": 1.51, "Ir1–C27": 2.15, "C25–C27": 1.43, "C27–C29": 1.52, "C15–C32": 1.51, "C29–C32": 1.54, "H3–O35": 1.16}, "bader_charge_e": -0.14, "bader_charges_e": {"Ir1": 0.52, "C2": -0.14, "C6": -0.05, "C7": -0.14, "C9": -0.12, "C11": -0.05, "C13": -0.09, "C15": -0.09, "C17": -0.07, "C19": 0.05, "C22": 0.06, "C25": -0.07, "C27": -0.1, "C29": 0.06, "C32": 0.06, "O35": -0.85}, "work_function_eV": {"the_layer_alone": 6.11, "with_it": 4.6}, "wavenumbers_cm-1": "1023i 21 29 42 50 60 69 114 129 160 165 176 195 243 251 292 301 313 332 356 377 388 403 449 472 485 505 548 561 577 615 632 649 677 685 741 770 795 797 813 818 823 846 858 876 883 889 904 951 957 962 980 985 988 990 994 1036 1058 1066 1072 1142 1157 1164 1168 1170 1195 1203 1212 1220 1229 1279 1280 1284 1312 1315 1345 1346 1350 1375 1404 1409 1423 1434 1438 1442 1467 1476 2899 2903 2905 2950 2958 2961 2962 2986 2993 2999 3009 3013 3024 3028 3117 3124 3142 3152", "to_the_nearest_spectators_Å": ["H10–O(l) 2.15", "H5–O(l) 2.16", "C13–O(l) 3.06"], "structure_Å": "Ir1 0.00 0.00 4.71; C2 2.82 -0.92 3.20; H3 3.19 -1.94 2.24; H4 3.30 -1.40 4.06; H5 3.29 0.00 2.84; C6 1.41 -1.04 3.13; C7 0.44 -0.23 2.32; H8 0.66 0.85 2.29; C9 -0.89 -0.66 2.85; H10 -1.84 -0.25 2.53; C11 -0.74 -1.83 3.64; H12 -1.55 -2.46 4.00; C13 0.65 -2.01 3.89; H14 1.10 -2.80 4.49; C15 -0.95 1.91 4.88; H16 -1.33 2.20 3.89; C17 -1.71 0.93 5.59; H18 -2.61 0.55 5.09; C19 -1.73 0.83 7.11; H20 -2.73 0.50 7.44; H21 -1.58 1.83 7.54; C22 -0.67 -0.16 7.64; H23 -1.12 -1.16 7.71; H24 -0.38 0.11 8.67; C25 0.55 -0.26 6.75; H26 1.12 -1.18 6.88; C27 1.25 0.88 6.23; H28 2.30 0.71 5.96; C29 0.89 2.32 6.58; H30 0.44 2.35 7.59; H31 1.81 2.91 6.64; C32 -0.05 2.94 5.54; H33 -0.66 3.75 5.98; H34 0.54 3.41 4.74; O35 3.31 -2.84 1.52; Ir(s) 0.45 -0.22 0.02; Ir(s) 1.90 -2.52 -0.02; Ir(s) 4.53 -2.54 -0.11; O(l) -2.27 1.41 1.22; O(l) 3.16 1.41 1.22; O(l) 0.47 -3.41 1.18"}}, "notes": ["Some of the clean face's values are from a cell of another width."], "run_times": ["a search for a fragment's layers with the learned potential PET-MAD (179 atoms): 2,130 s on 16 vCPUs (AMD EPYC).", "anneals by molecular dynamics, and relaxations with a learned potential, and not DFT (158 atoms): 141 s on one shared H100.", "relaxations with a learned potential, and not DFT (158 atoms): 1 s on one shared H100.", "rev-vdW-DF2 relaxation of a slab in our DFT code, 4 runs (158 atoms): 162 to 243 s each on 16 vCPUs (AMD EPYC).", "a run of our DFT code that needed more memory, 3 runs (158 to 193 atoms): 204 to 379 s each on 16 vCPUs (AMD EPYC, Intel Xeon).", "rev-vdW-DF2 single point on a slab in our DFT code, with a search for lower electronic states, 2 runs (158 atoms): 683 to 793 s each on 32 vCPUs (AMD EPYC).", "a search for a fragment's poses with the learned potential PET-MAD (184 atoms): 1,918 s on 16 vCPUs (AMD EPYC).", "a search for a step's saddles with the learned potential PET-MAD, 2 runs (185 to 193 atoms): 4,014 to 4,656 s each on 16 vCPUs (AMD EPYC).", "a search for a fragment's poses among spectators with the learned potential PET-MAD (192 atoms): 1,079 s on 16 vCPUs (Intel Xeon).", "rev-vdW-DF2 search for a saddle and its ends in our DFT code, with the learned potential PET-MAD choosing the steps (193 atoms): 5,970 s on 16 vCPUs (AMD EPYC).", "r²SCAN+rVV10 single point on a slab in our DFT code, with a search for lower electronic states, 2 runs (158 to 193 atoms): 733 to 1,342 s each on 16 vCPUs (AMD EPYC, Intel Xeon).", "optB88-vdW single point on a slab in our DFT code, with a search for lower electronic states, 2 runs (158 to 193 atoms): 217 to 347 s each on 16 vCPUs (AMD EPYC).", "RPBE single point on a slab in our DFT code, with a search for lower electronic states, 2 runs (158 to 193 atoms): 166 to 217 s each on 16 vCPUs (AMD EPYC).", "rev-vdW-DF2 single point on a slab in our DFT code, with a search for lower electronic states (158 atoms): 92 s on 16 vCPUs (AMD EPYC).", "a run of our DFT code that needed more memory (193 atoms): 790 s on 32 vCPUs (AMD EPYC).", "rev-vdW-DF2 single point on a slab in our DFT code, with a search for lower electronic states (193 atoms): 945 s on 60 vCPUs (AMD EPYC).", "rev-vdW-DF2 force constants of an adsorbate by finite differences in our DFT code, 6 runs (193 atoms): 1,937 to 6,570 s each on 16 vCPUs (AMD EPYC, Intel Xeon)."]}